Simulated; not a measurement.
{"fragment": "CN", "formula": "CN", "covered_by": "N*, 6 in the cell, or 5.8 a nm²", "face": "Ir(111)", "about": "Part of a network of reactions for the thermal atomic layer deposition of Ir on itself. The slab was cut from the crystal at rev-vdW-DF2's lattice (a = 3.859 Å), and is 11.1 Å thick, with its lowest 67% of atoms held. In rev-vdW-DF2's tests of this slab with Cl, CO and an adatom, a finer k-mesh than the energies' moved an energy of adsorption by up to 0.02 eV (1.0%), a wider cell (where the site was the same) by 0.05 eV (2.3%), and more held layers by 0.06 eV (2.9%), where the percentages are of those energies' mean size.", "method": "Plane-wave PAW DFT in our DFT code. rev-vdW-DF2 made the structures and vibrations, from starts that learned potentials proposed, and r²SCAN+rVV10, optB88-vdW and RPBE are single points on those structures. optB88-vdW is close kin to rev-vdW-DF2, so their agreement shows little. RPBE has no dispersion, so it binds large fragments too weakly, to the slab and to each other. A star marks what is adsorbed. Energies are electronic, with no zero-point energy unless they say so. PET-MAD ran with D3 dispersion. The slab is Ir96, with its lowest 64 atoms held, in a cell of 1.03 nm² by 27.5 Å, with a dipole correction. Its k-mesh is 2×2 shifted for structures and 3×3 shifted for energies, which are extrapolated from a Gaussian smearing of 0.2 eV. Each energy had a search for lower electronic states. rev-vdW-DF2's also tested for a magnet, and the other methods have spin only where it found one. In a bond or a structure the slab's atoms are marked (s) and the layer's (l), and z is from the slab's highest atom under the layer alone. Atoms count as bonded within 1.22 times the sum of their covalent radii plus 0.1 Å, and hollows of different stacking aren't told apart. Wavenumbers are with the slab held still, so by the reduced mass the stretch of a bond to one of its atoms is too low, by up to about half where that atom is much the lighter. The layer is held still too, so the stretch of a heavy atom's bond to one of its light atoms can be several times too low. The layer's copies are spectators, and whatever the equation names is added to them. Every structure has that same count, which stay whole on the slab but are arranged anew, and its energy is taken against the layer alone, as its own search arranged it, which needn't be the lowest way. What is added can squeeze the spectators into the rest of a small cell, which can cost more than on a wide face at this coverage. Only a metal atom that is added, bare or in a complex, may bond to spectators, and not if one of its ligands is their like. Any other bond to one counts as another species, and so as another step. Whether such a layer would form, or last at a process's temperature, isn't tested here.", "the_layer_alone_in_rev-vdW-DF2": {"copies_by_their_bonds": {"N to 3 Ir": 6}}, "known_errors": ["Against 9 binding energies of H, O and small molecules on Ru, Rh and Ir, derived from measurements, the mean absolute error was 0.33 eV (29% of the mean size) in rev-vdW-DF2, 0.49 (43%) in r²SCAN+rVV10, 0.33 (29%) in optB88-vdW and 0.29 (25%) in RPBE. In rev-vdW-DF2, all of them were too strong. RPBE's error is mostly that of NH₃ and two alkanes, which it binds too weakly or not at all. In rev-vdW-DF2, 7 differences between them of over 0.2 eV (0.61 on average) were 25% off, and 100% had the right sign. So rev-vdW-DF2 missed our pass mark (0.2 eV and 25%, with differences under 50% off and 85% right in sign). Trends between faces are barely tested. No measured case had a halogen, a precursor or a large ligand, or was on Mo or a compound.", "That check is of clean faces. Among spectators only two values were checked, water's binding among O on Ru and CO's barrier to burning among O on Rh (with 0.44 of a layer, against the measured 0.5), and the mean absolute error was 0.18 eV (20% of the mean size) in rev-vdW-DF2, 0.33 (37%) in r²SCAN+rVV10, 0.18 (21%) in optB88-vdW and 0.27 (30%) in RPBE. These are too few for a pass.", "A lower arrangement may exist. A fragment that is no step's reactant has seldom had such a start.", "Of 161 random states and tops on covered faces, a search twice as long from another seed found one lower by over 0.1 eV for 29 (18%), by 1.12 eV at most, and only a higher one for 25. It found one for 1 of the 2 that had none.", "In 14 random cases with no spin in the narrower cells, VASP's r²SCAN+rVV10 gave the saddles' heights over their two ends within 0.008 eV of this program's on average (1.0% of their mean size), and 0.04 eV at worst."], "search": "The learned potential PET-MAD relaxed 72 starts, and then 32 changes to the lowest. Some were set aside, as it bonded to a spectator (7 starts). Another learned potential relaxed the lowest again. DFT relaxed 3 of the proposed structures.", "reaction": "CH4(g) + NH3(g) → CN* + 3.5 H2(g)", "its_energy_eV": {"covered": {"rev-vdW-DF2": 2.71, "r²SCAN+rVV10": 2.92, "optB88-vdW": 2.61, "RPBE": 3.14, "range": "0.53 eV, 19% of their mean size (0.31 eV without RPBE)", "signs": "agree"}, "clean": {"rev-vdW-DF2": 2.4, "r²SCAN+rVV10": 2.53, "optB88-vdW": 2.34, "RPBE": 2.92}}, "rise_from_the_clean_face_eV": {"rev-vdW-DF2": 0.31, "r²SCAN+rVV10": 0.4, "optB88-vdW": 0.26, "RPBE": 0.21, "range": "0.19 eV, 64% of their mean size (0.14 eV without RPBE)", "signs": "agree"}, "in_rev-vdW-DF2": {"bonded": "C to 1 Ir", "bonded_on_the_clean_face": "C to 2 Ir; N to 1 Ir", "bonds_to_the_slab_Å": {"C1–Ir(s)": [1.96]}, "own_bonds_Å": {"C1–N2": 1.17}, "bader_charge_e": -0.4, "bader_charges_e": {"C1": 0.71, "N2": -1.11}, "work_function_eV": {"the_layer_alone": 6.12, "with_it": 7.0}, "wavenumbers_cm-1": "71 72 350 351 430 2103", "to_the_nearest_spectators_Å": ["C1–N(l) 3.30", "C1–N(l) 3.33", "C1–N(l) 3.33"], "structure_Å": "C1 0.00 0.00 1.88; N2 0.00 0.00 3.05; Ir(s) 0.00 0.01 -0.08; N(l) 2.72 -1.67 1.04; N(l) 0.08 3.22 1.04; N(l) -2.84 -1.52 1.04"}, "run_times": ["a search for a fragment's layers with the learned potential PET-MAD (116 atoms): 1,474 s on 16 vCPUs (AMD EPYC).", "anneals by molecular dynamics, and relaxations with a learned potential, and not DFT (102 atoms): 120 s on one shared H100.", "relaxations with a learned potential, and not DFT, 2 runs (102 to 104 atoms): 1 s each on one shared H100.", "rev-vdW-DF2 relaxation of a slab in our DFT code, 7 runs (102 to 104 atoms): 79 to 146 s each on 16 vCPUs (AMD EPYC, Intel Xeon).", "rev-vdW-DF2 single point on a slab in our DFT code, with a search for lower electronic states, 3 runs (102 to 104 atoms): 48 to 597 s each on 16 vCPUs (AMD EPYC).", "a search for a fragment's poses with the learned potential PET-MAD (98 atoms): 152 s on 16 vCPUs (AMD EPYC).", "a search for a fragment's poses among spectators with the learned potential PET-MAD (104 atoms): 216 s on 16 vCPUs (AMD EPYC).", "r²SCAN+rVV10 single point on a slab in our DFT code, with a search for lower electronic states, 2 runs (102 to 104 atoms): 267 to 286 s each on 16 vCPUs (AMD EPYC).", "optB88-vdW single point on a slab in our DFT code, with a search for lower electronic states, 2 runs (102 to 104 atoms): 83 to 101 s each on 16 vCPUs (AMD EPYC).", "RPBE single point on a slab in our DFT code, with a search for lower electronic states, 2 runs (102 to 104 atoms): 47 to 211 s each on 16 vCPUs (AMD EPYC, Intel Xeon).", "rev-vdW-DF2 force constants of an adsorbate by finite differences in our DFT code (104 atoms): 703 s on 16 vCPUs (Intel Xeon)."]}